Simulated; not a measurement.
{"material": "amorphous SiO₂/largely crystalline HfO₂ with an oxide layer of 50% Al and 50% Ba", "family": "dipole layers between amorphous silica and largely crystalline hafnia", "design": {"dopant": "Ba", "codopant": "Al", "share": 50}, "added_cations_1e14_per_cm2": {"Al": 3.63, "Ba": 3.63}, "method": "Learned potentials made this structure. NEP89 quenched the two films, and PET-MAD relaxed them, and then, with every mass set to 25 u, melted the middle of the stack at 5000 K, held it at 3200 K for 4.5 ps, cooled it to 1400 K in 9 ps and then to 100 K, and relaxed it. r²SCAN at 500 eV (PAW, Γ point, dipole correction) then relaxed it for up to 12 steps, towards 0.12 eV/Å. Atoms tagged 0 stayed where the potentials put them, and those tagged 2 moved as one body. The undoped stacks' and crystalline oxides' values were calculated beforehand in the DFT code, with the same PAW files. A threshold shift is the vacuum step of a blank, which is the same stack with a layer of HfO₂, less this stack's.", "check_against_measurements": "This method missed its check: for six elements, differences between mean shifts were 0.32 V off, where 0.25 was allowed and predicting no change gives 0.44. That supports a large change's direction, and not its size. The other quantities are unchecked. Measured with Al alone, in other stacks: +40 mV for each 10¹⁴/cm² (Suarez-Segovia et al., IEEE Electron Device Letters), and +0.12 V for 0.56 nm of its oxide (Zheng et al., IEEE Transactions on Electron Devices, 2022). No measured shift was compared for Ba.", "limits": "There is no silicon channel, gate metal or fixed charge, and the layer was put at the interface by hand. The potentials have no explicit long-range electrostatics. PET-MAD's energies favour large dipoles more than r²SCAN's do, so it probably exaggerates differences between layers. The slab's free faces can set its gap. The melt's height is fixed by an assumed volume for each oxide, which the added thickness mostly repeats.", "note": "This is one small glass. Its step scatters from glass to glass by 0.6 to 1.2 V, depending on the layer, so only the mean of many is a prediction. A state's shares are as the DFT code divides it among the atoms, and another division would give other shares.", "zero_of_the_shifts": "The blank only adds HfO₂ to HfO₂, which should shift nothing, yet its vacuum step lies 0.26 ± 0.05 V from that of the stack with no layer, for an unknown cause. So the zero of these shifts is unsure by about that much, and those from the blank were mostly more negative than the measured ones.", "threshold_shift_of_all_cells_V": {"mean": -0.695, "standard_error": 0.081, "cells": 128, "mean_from_the_stack_with_no_layer": -0.43}, "r2SCAN": {"vacuum_step_hafnia_less_silica_eV": -2.379, "slab_gap_eV": 2.955, "highest_filled_state_shares": {"O": 0.94, "Si": 0.04, "Hf": 0.0, "Ba": 0.01, "Al": 0.0}, "lowest_empty_state_shares": {"O": 0.4, "Si": 0.0, "Hf": 0.6, "Ba": 0.0, "Al": 0.0}, "threshold_shift_V": 0.885, "largest_force_left_eV_per_angstrom": 0.163, "dopants": {"Al": {"effective_coordination_number": 3.72, "oxygen_bond_angstrom": 1.77, "share_of_its_oxygens_on_Si": 0.31, "share_of_its_oxygens_on_Hf": 0.69}, "Ba": {"effective_coordination_number": 4.79, "oxygen_bond_angstrom": 2.681, "share_of_its_oxygens_on_Si": 0.72, "share_of_its_oxygens_on_Hf": 0.33}}, "Si_O_Si_bridges": 43, "oxygens_on_one_Si": 10, "O_O_bonds": 0}, "HSE06_on_that_structure": {"vacuum_step_hafnia_less_silica_eV": -2.528, "slab_gap_eV": 4.027}, "structure_from_the_learned_potentials": {"cell_angstrom": [10.5, 10.5, 29.0], "elements": "O Si Si O O Si Si O O Si O O Si O O O O O Si O O O O O O O O O Si O O Si O O O Si Si O O O Si O O O Si O O Si O O Si Si Si O Si O O O O Si O O Si Si Si O Si Si O O O O Hf Hf O Hf Hf O O O Hf Hf O O O O O O O O O O Hf O O O Hf Hf Hf O O O O O O Hf O Hf O O O O O O O O O Hf Hf Hf O O O Hf O O O Hf O O Hf Hf Hf O O Hf O O Hf O O Hf O Hf O Ba Al O Ba Al O Al O O O O O O Ba O Ba Al", "tags": "100010111110100100110000101010101110111100001000010111000110101000100110121112112212122212122221121221112221121211222221211111121211212222111122111111111111111111", "positions_angstrom": [[10.188, 10.465, 10.007], [2.773, 7.508, 6.072], [5.548, 6.995, 6.876], [3.584, 1.217, 7.817], [2.386, 2.456, 12.352], [3.217, 6.475, 8.582], [0.09, 4.586, 10.399], [6.26, 5.788, 12.848], [2.777, 1.195, 10.187], [2.577, 1.362, 13.559], [8.073, 2.486, 9.428], [2.497, 7.604, 7.671], [2.477, 2.675, 10.752], [8.548, 8.969, 5.914], [0.393, 4.509, 6.65], [1.869, 10.419, 13.148], [6.854, 7.806, 7.388], [10.115, 5.268, 9.013], [4.112, 0.812, 9.313], [4.592, 9.841, 9.574], [9.142, 8.653, 8.484], [6.147, 5.694, 6.114], [2.276, 0.732, 5.684], [8.913, 0.657, 7.451], [4.738, 3.76, 12.996], [10.33, 0.14, 5.307], [1.693, 1.982, 14.796], [8.212, 4.478, 7.358], [2.359, 8.872, 13.318], [4.796, 1.503, 5.534], [9.312, 4.019, 11.182], [2.027, 4.667, 6.604], [2.969, 6.806, 10.156], [8.463, 9.175, 11.769], [5.285, 1.947, 9.722], [0.05, 9.358, 8.905], [5.091, 3.55, 9.505], [3.555, 3.709, 10.059], [4.057, 1.045, 14.101], [1.521, 8.024, 12.185], [6.69, 4.342, 6.815], [7.545, 0.778, 5.191], [4.416, 7.71, 5.92], [2.776, 3.269, 6.194], [8.776, 10.428, 10.86], [5.593, 3.934, 7.957], [2.401, 5.958, 5.636], [9.656, 5.201, 7.466], [9.346, 6.672, 6.855], [8.831, 1.347, 11.67], [8.824, 0.057, 5.919], [5.921, 4.31, 12.14], [1.504, 7.229, 10.788], [0.813, 8.155, 9.684], [1.202, 10.078, 6.012], [2.55, 5.073, 8.092], [4.798, 6.534, 8.236], [0.716, 5.864, 11.188], [5.836, 4.611, 10.506], [6.364, 1.635, 5.948], [7.128, 3.194, 12.091], [6.475, 1.238, 7.53], [8.306, 2.76, 11.07], [3.366, 1.736, 6.301], [7.773, 1.135, 8.513], [0.888, 9.844, 7.602], [6.991, 6.302, 14.223], [8.456, 7.984, 7.18], [6.737, 3.186, 5.703], [6.899, 7.878, 14.326], [7.595, 0.02, 9.692], [1.851, 8.677, 5.418], [4.684, 3.255, 19.614], [4.68, 2.209, 23.384], [6.452, 4.634, 19.965], [8.221, 3.302, 19.66], [1.105, 8.504, 19.692], [2.929, 1.06, 23.808], [2.902, 2.135, 19.864], [5.204, 6.948, 18.824], [2.927, 10.126, 22.28], [6.433, 10.125, 22.279], [0.828, 7.692, 17.724], [4.68, 3.462, 21.802], [6.74, 5.556, 15.8], [6.432, 8.752, 23.748], [9.93, 8.751, 23.76], [8.191, 8.714, 21.797], [9.971, 7.351, 19.881], [2.928, 6.313, 23.809], [6.417, 9.589, 20.096], [4.68, 0.737, 21.993], [9.928, 4.871, 22.285], [8.18, 5.99, 21.989], [6.431, 1.06, 23.807], [3.01, 9.904, 20.147], [8.274, 8.55, 19.704], [4.68, 7.459, 23.38], [3.158, 5.998, 18.298], [1.172, 8.713, 21.797], [8.182, 3.464, 21.8], [9.836, 9.863, 20.209], [4.656, 1.862, 18.035], [8.217, 9.939, 18.276], [1.179, 0.74, 21.991], [2.926, 4.872, 22.287], [4.678, 5.987, 21.994], [1.262, 3.388, 19.6], [8.251, 4.551, 18.061], [6.431, 3.501, 23.755], [6.447, 2.061, 19.848], [8.182, 0.74, 21.988], [1.355, 2.0, 17.795], [2.819, 7.389, 19.725], [1.179, 3.462, 21.804], [2.926, 8.752, 23.748], [6.43, 6.312, 23.807], [8.182, 2.207, 23.382], [6.43, 4.873, 22.284], [6.528, 5.652, 18.008], [4.681, 8.712, 21.797], [4.713, 9.855, 18.143], [7.916, 7.073, 18.393], [6.416, 0.652, 18.345], [1.122, 10.146, 18.599], [1.337, 4.961, 18.252], [10.044, 2.164, 19.848], [8.181, 7.459, 23.38], [1.629, 8.341, 14.722], [9.926, 3.499, 23.758], [9.902, 0.664, 18.551], [2.973, 0.638, 18.448], [1.176, 7.46, 23.381], [3.052, 4.631, 20.114], [9.927, 6.308, 23.809], [9.93, 10.121, 22.282], [9.93, 1.056, 23.809], [1.177, 5.988, 21.993], [4.582, 8.589, 19.72], [4.655, 4.576, 17.929], [6.761, 0.83, 16.318], [9.97, 5.975, 18.26], [2.93, 3.502, 23.76], [1.179, 2.206, 23.386], [8.265, 3.137, 15.418], [5.698, 8.395, 11.157], [1.938, 8.395, 16.45], [3.912, 8.6, 13.18], [5.06, 9.402, 15.295], [1.168, 1.146, 16.173], [9.932, 4.639, 20.059], [8.596, 4.81, 15.544], [1.084, 3.338, 10.235], [9.914, 0.792, 16.379], [9.797, 5.746, 16.349], [8.232, 1.947, 18.065], [3.296, 7.331, 16.83], [8.508, 5.738, 14.046], [5.139, 2.981, 15.243], [2.333, 10.241, 16.521], [9.595, 8.098, 13.73], [8.331, 1.671, 16.26]]}, "structure_after_r2SCAN": {"cell_angstrom": [10.5, 10.5, 29.0], "elements": "O Si Si O O Si Si O O Si O O Si O O O O O Si O O O O O O O O O Si O O Si O O O Si Si O O O Si O O O Si O O Si O O Si Si Si O Si O O O O Si O O Si Si Si O Si Si O O O O Hf Hf O Hf Hf O O O Hf Hf O O O O O O O O O O Hf O O O Hf Hf Hf O O O O O O Hf O Hf O O O O O O O O O Hf Hf Hf O O O Hf O O O Hf O O Hf Hf Hf O O Hf O O Hf O O Hf O Hf O Ba Al O Ba Al O Al O O O O O O Ba O Ba Al", "tags": "100010111110100100110000101010101110111100001000010111000110101000100110121112112212122212122221121221112221121211222221211111121211212222111122111111111111111111", "positions_angstrom": [[10.212, 10.474, 10.005], [2.773, 7.508, 6.072], [5.548, 6.995, 6.876], [3.584, 1.217, 7.817], [2.75, 2.604, 12.26], [3.217, 6.475, 8.582], [0.112, 4.674, 10.429], [6.814, 5.842, 12.685], [2.77, 1.281, 10.134], [3.309, 1.484, 13.299], [8.089, 2.485, 9.428], [2.497, 7.604, 7.671], [2.568, 2.784, 10.678], [8.548, 8.969, 5.914], [0.393, 4.509, 6.65], [2.444, 10.562, 13.108], [6.854, 7.806, 7.388], [10.115, 5.268, 9.013], [4.118, 0.843, 9.305], [4.583, 9.867, 9.539], [9.142, 8.653, 8.484], [6.147, 5.694, 6.114], [2.276, 0.732, 5.684], [8.913, 0.657, 7.451], [4.93, 4.164, 13.062], [10.33, 0.14, 5.307], [2.826, 2.135, 14.732], [8.212, 4.478, 7.358], [2.813, 8.96, 13.1], [4.796, 1.503, 5.534], [9.336, 4.049, 11.179], [2.027, 4.667, 6.604], [3.008, 6.805, 10.147], [8.539, 9.216, 11.816], [5.299, 1.969, 9.742], [0.05, 9.358, 8.905], [5.157, 3.573, 9.499], [3.628, 3.809, 9.977], [4.862, 1.12, 13.462], [1.768, 8.229, 12.053], [6.69, 4.342, 6.815], [7.545, 0.778, 5.191], [4.416, 7.71, 5.92], [2.776, 3.269, 6.194], [8.815, 10.45, 10.871], [5.593, 3.934, 7.957], [2.401, 5.958, 5.636], [9.656, 5.201, 7.466], [9.346, 6.672, 6.855], [8.884, 1.374, 11.667], [8.824, 0.057, 5.919], [6.11, 4.459, 12.09], [1.572, 7.292, 10.761], [0.819, 8.153, 9.657], [1.202, 10.078, 6.012], [2.55, 5.073, 8.092], [4.798, 6.534, 8.236], [0.727, 5.974, 11.207], [5.952, 4.649, 10.457], [6.364, 1.635, 5.948], [7.157, 3.182, 12.085], [6.475, 1.238, 7.53], [8.352, 2.776, 11.057], [3.366, 1.736, 6.301], [7.773, 1.135, 8.513], [0.888, 9.844, 7.602], [7.672, 6.255, 14.008], [8.456, 7.984, 7.18], [6.737, 3.186, 5.703], [7.536, 7.789, 14.364], [7.617, 0.023, 9.709], [1.851, 8.677, 5.418], [5.631, 3.185, 19.21], [5.646, 2.134, 22.981], [7.386, 4.561, 19.593], [9.178, 3.222, 19.266], [2.015, 8.411, 19.308], [3.895, 0.985, 23.405], [3.856, 2.075, 19.47], [6.101, 6.867, 18.396], [3.892, 10.051, 21.877], [7.398, 10.049, 21.876], [1.649, 7.647, 17.371], [5.645, 3.386, 21.399], [7.593, 5.356, 15.496], [7.398, 8.677, 23.346], [10.896, 8.676, 23.357], [9.156, 8.638, 21.394], [10.885, 7.263, 19.525], [3.893, 6.238, 23.406], [7.371, 9.511, 19.693], [5.646, 0.662, 21.59], [10.893, 4.796, 21.882], [9.145, 5.914, 21.586], [7.396, 0.984, 23.404], [3.99, 9.847, 19.756], [9.217, 8.49, 19.294], [5.645, 7.384, 22.978], [4.104, 5.933, 17.889], [2.137, 8.638, 21.394], [9.148, 3.388, 21.397], [10.786, 9.796, 19.808], [5.595, 1.787, 17.628], [9.18, 9.877, 17.866], [2.144, 0.665, 21.588], [3.892, 4.797, 21.884], [5.644, 5.911, 21.591], [2.195, 3.329, 19.199], [9.197, 4.487, 17.712], [7.397, 3.426, 23.352], [7.407, 1.985, 19.409], [9.147, 0.665, 21.585], [2.22, 1.917, 17.492], [3.748, 7.34, 19.306], [2.144, 3.387, 21.402], [3.891, 8.677, 23.345], [7.395, 6.236, 23.404], [9.147, 2.132, 22.979], [7.395, 4.798, 21.881], [7.466, 5.568, 17.637], [5.646, 8.636, 21.394], [5.663, 9.781, 17.731], [8.826, 7.013, 18.006], [7.371, 0.578, 17.898], [2.08, 10.05, 18.214], [2.266, 4.903, 17.848], [10.978, 2.084, 19.5], [9.147, 7.384, 22.977], [2.168, 8.388, 14.509], [10.891, 3.424, 23.355], [10.865, 0.611, 18.169], [3.929, 0.562, 18.08], [2.142, 7.385, 22.978], [3.999, 4.569, 19.717], [10.892, 6.232, 23.406], [10.895, 10.046, 21.879], [10.895, 0.981, 23.406], [2.143, 5.913, 21.59], [5.535, 8.519, 19.306], [5.588, 4.487, 17.541], [7.728, 0.8, 15.905], [10.886, 5.913, 17.853], [3.895, 3.427, 23.357], [2.144, 2.131, 22.984], [9.333, 3.104, 14.991], [5.938, 8.303, 10.752], [2.753, 8.362, 16.13], [4.333, 8.61, 12.847], [5.772, 9.519, 14.765], [2.101, 1.098, 15.848], [10.897, 4.564, 19.67], [9.504, 4.797, 15.07], [1.144, 3.452, 10.308], [10.86, 0.716, 15.97], [10.64, 5.757, 15.941], [9.217, 1.893, 17.654], [4.106, 7.279, 16.444], [9.207, 5.826, 13.67], [5.837, 2.938, 14.947], [3.284, 10.209, 16.153], [10.041, 8.353, 13.743], [9.298, 1.653, 15.848]]}, "run_times": ["melt and quench of 2 cells with the learned potential PET-MAD, 64 runs (162 atoms): 2,515 to 5,271 s each on 4 vCPUs (AMD EPYC, Intel Xeon).", "r²SCAN relaxation, 128 runs (162 atoms): 84 to 915 s each on 16 vCPUs (AMD EPYC, Intel Xeon).", "HSE06 single point, 4 runs (162 atoms): 379 to 1,149 s each on 16 vCPUs (AMD EPYC, Intel Xeon)."]}